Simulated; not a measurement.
{"formula": "Cu3S2F2", "space_group": "P2_1/c", "property": "band gap", "method": {"name": "HSE06, without phonons or spin–orbit coupling", "program": "dft", "known_error": "In our tests on 44 magnetic insulators of 3d metals, HSE06 missed the measured gap, mostly an edge of absorption, by 0.7 eV on average, and was usually too wide."}, "notes": ["Whether the gap is direct is judged in the zone of the magnetic cell, which is twice as large as the crystal's primitive cell and folds its bands.", "The remaining notes are on the crystal's structure and ground state.", "r²SCAN can give a metal moments that are too large, or that the real one lacks, and can choose the wrong order."], "caution": "Some of these results are doubtful; see the notes after them.", "values": {"band_gap_eV": 1.27, "gap_type": "indirect, but nearly direct", "least_direct_gap_eV": 1.28, "sizes_of_the_largest_moments_within_atomic_spheres_μB": {"Cu": 0.65}}, "structure": {"cell": {"a": 5.289, "b": 7.77, "c": 6.113, "beta": 120.34}, "sites": [["Cu", "2a", 0, 0, 0], ["Cu", "4e", 0.3434, 0.0821, 0.7012], ["S", "4e", 0.4019, 0.1562, 0.0774], ["F", "4e", 0.1408, 0.517, 0.8611]], "relaxed_in": "r²SCAN", "starting_structure": "a calculated one from the Alexandria database"}, "ground_state": {"method": "r²SCAN", "program": "dft", "energy_above_hull_meV_per_atom": 119, "band_gap_eV": 0.0, "magnetic_order": "antiferromagnetic"}, "notes_on_the_results": {"notes": ["HSE06's run for the gap ends with other moments than the ground state's: the moment on one Cu goes from 0.09 to 0.52 μB.", "The structure was relaxed as a metal's, since r²SCAN leaves it no gap.", "The remaining notes are on the crystal's structure and ground state.", "The ground state's bands, in r²SCAN, touch or overlap only slightly, and that functional can close a real gap."]}, "run_times": {"this_property": ["HSE06 single point with band energies, 2 runs (28 atoms, 36 k-points, spin-polarised): 79 s (bands at 5 k-points) and 93 s (bands at 14 k-points) on 32 vCPUs (AMD EPYC)."]}}